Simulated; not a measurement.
{"formula": "Y4MgRu2Cu", "space_group": "R-3m", "property": "Bader charges", "method": {"name": "r²SCAN, with Bader's analysis of the density", "program": "our DFT code", "known_error": "In our tests on over 100 crystals, our DFT code's and VASP's mean charges of an element differed by 0.01 e in the median, and by about 0.3 e at most, in perchlorates, where our DFT code's match a calculation with all the electrons."}, "notes": ["Sites are numbered by element in the order of the structure's list, and are given only where an element's atoms differ by 0.05 e or more.", "A Bader charge is not an oxidation state: in a salt it's usually smaller, and in an alloy it also counts how the atoms share the space.", "Our own script averages the atoms' charges, and gives any maximum of the density on a bond between two like atoms of a non-metal or metalloid to those atoms.", "Electrons between the atoms, as in an electride, count as an atom's unless the density has a maximum there."], "structure": {"cell": {"a": 4.928, "c": 24.198}, "sites": [["Y", "6c", 0, 0, 0.1289], ["Y", "6c", 0, 0, 0.3796], ["Mg", "3a", 0, 0, 0], ["Ru", "6c", 0, 0, 0.252], ["Cu", "3b", 0, 0, 0.5]], "relaxed_in": "r²SCAN", "starting_structure": "a calculated one from the Alexandria database"}, "values": {"mean_charges_e": {"Y": 1.42, "Mg": 1.08, "Ru": -2.78, "Cu": -1.2}, "charges_of_unlike_sites_e": {"Y1": 1.47, "Y2": 1.38}, "mean_basin_volumes_Å3": {"Y": 16.4, "Mg": 9.6, "Ru": 36.0, "Cu": 22.1}}, "ground_state": {"method": "r²SCAN", "program": "our DFT code", "energy_above_hull_meV_per_atom": 50, "magnetic_order": "none"}, "run_times": {"this_property": ["Our DFT code, r²SCAN single point with Bader charges (8 atoms, 500 k-points): 22 s on 4 vCPUs (AMD EPYC)."]}}